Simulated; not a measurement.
{"formula": "Ga2O3", "space_group": "R-3c", "property": "point defect", "of": {"defect": "interstitial H"}, "method": {"name": "r²SCAN supercell at one k-point, searched from several starting structures in PBEsol, corrected for its size, and set against HSE06's band edges, with the energies of the states that are stable or nearly so from a larger supercell of 190 atoms", "program": "VASP 6.6.1, with our DFT code for the band edges and the permittivity, and pydefect 0.10.1 for the correction", "known_error": "Hydrogen's levels were 0.07 eV from measured ones on average in eight semiconductors, though in wide gaps it came out deep where a shallow state is also seen; formation energies were 0.5 eV off for Schottky and Frenkel pairs, nearly all in halides, and a like calculation of neutral oxygen vacancies was 0.8 eV off; those tests had no larger supercell."}, "notes": ["Charges from +1 to −1 were calculated, in a supercell of 80 atoms whose images lie 10.0 Å apart. There, at one mean-value k-point, away from Γ, VASP relaxed twelve defect structures with PBEsol, and then, with r²SCAN, the best at each charge that the defect held. A relaxation stops, often at its first step in the second functional, once it is predicted to gain under 4 meV more in the first or 8 meV in the second, and that gain is counted. One that runs out of steps may have up to 50 meV left. The size correction (after Kumagai and Oba) uses a static permittivity of 12.3 to 18.0 by axis.", "The remaining notes are on the crystal's structure and ground state.", "The measured crystal that matches it was made under high pressure, and may be only metastable at normal pressure.", "A real form can lie above another if it is made at high pressure or temperature. DFT can also misrank two forms, as r²SCAN puts rutile above anatase, and hcp Co above bcc.", "The gap in r²SCAN is typically 20 to 30% too narrow, by our tests."], "caution": "Some of these results are doubtful; see the notes after them.", "structure": {"cell": {"a": 4.985, "c": 13.441}, "sites": [["Ga", "12c", 0, 0, 0.1446], ["O", "18e", 0.3036, 0, 0.25]], "relaxed_in": "r²SCAN", "starting_structure": "a measured one from the Crystallography Open Database"}, "values": {"host_band_gap_eV": 4.62, "stable_charges": [1, 0], "transition_levels": [{"charges": "+1/0", "above_valence_band_eV": 4.6, "below_conduction_band_eV": 0.02, "kind": "shallow donor"}], "formation_energy_with_fermi_level_at_valence_band_top_eV": {"+1": -1.76, "0": 2.85, "-1": 7.84}, "formation_energy_with_fermi_level_in_mid_gap_eV": 0.55, "growth_for_these_energies": {"favours_the_defect": "most", "chemical_potentials_from_elements_at_0_K_eV": {"H": -0.71}, "in_equilibrium_with": ["H₂ gas at 1000 K and 1 bar"]}}, "ground_state": {"method": "r²SCAN", "program": "our DFT code", "energy_above_hull_meV_per_atom": 18, "magnetic_order": "none"}, "notes_on_the_results": {"notes": ["Aligned by the mean electrostatic potential, HSE06's valence-band top lies 0.80 eV below r²SCAN's, and its conduction-band bottom 0.27 eV above r²SCAN's, whose gap is 3.55 eV with the supercell's settings. Unless it is said below, a deep level stays put while those edges move, so its depth changes by that edge's shift.", "With r²SCAN, VASP also relaxed the states that are stable or nearly so in a larger supercell, of 190 atoms whose images lie 13.3 Å apart, and corrected them likewise. That changed their energies by +0.02 eV at +1. The results include those changes, while the structures and any other state's energy are the first cell's. Counting from the valence-band top, the first cell alone gave (+1/0) shallow, about 0.018 eV from the conduction-band bottom by a hydrogen-like model.", "The level (+1/0) is shallow: no deeper state of its electron was found by a search that began in PBEsol, and a hydrogen-like model with a calculated band mass of 0.26 free-electron masses binds it by roughly 0.018 eV. No negative state was found to be stable in the gap (though the crossing (+1/−1) lies only 0.18 eV inside the conduction band).", "At a charge of +1, it has 1 O at 1.01 Å.", "At a charge of −1 it or the atoms near it can rearrange, but the best such structure that was found misses being stable by 0.37 eV where it comes nearest: it has 2 Ga at 1.69 Å.", "H₂ is taken as no richer than at 1000 K and 1 bar, and all else is at 0 K. Steam and hydrogen's other gaseous compounds are counted only as solids at 0 K, so in a crystal that hydrogen reduces easily the true formation energy is higher. With the Fermi level less than 1.76 eV above the valence-band top its energy is below zero, so it would form until it had pushed the Fermi level back.", "Only the nearest neighbours are listed, so longer bonds may be left out. HSE06 often makes so wide a gap too narrow, by a few tenths of an eV or, in the widest, by over 2 eV, so levels may lie further from one edge or both than is given, and one just inside the true gap may be missed. The edges' error also passes into the formation energies of charged states, and of those with a shallow or localised carrier.", "The remaining notes are on the crystal's structure and ground state.", "The crystal lies 18 meV per atom above another structure of this formula, a measured one (COD 2004987) in space group C2/m."]}, "run_times": {"this_property": ["Our DFT code, r²SCAN single point (10 atoms, 98 k-points): 4 s on 4 vCPUs (AMD EPYC).", "Our DFT code, HSE06 single point with band energies (10 atoms, 4×4×4 k-mesh, bands at 1 k-point): 14 s on 16 vCPUs (AMD EPYC).", "Our DFT code, r²SCAN single point with band energies (10 atoms, 6×6×6 k-mesh, bands at 4 k-points): 6 s on 4 vCPUs (AMD EPYC).", "Our DFT code, r²SCAN DFPT Γ-point phonons, permittivity and Born charges with their ground state (10 atoms, 98 k-points, 98-point k-mesh for the density and further k-points of its own for the field's response): 11 s on 16 vCPUs (AMD EPYC).", "pydefect, finite-size charge corrections, 14 runs: 2 to 3 s each on 4 vCPUs (AMD EPYC), summing to 37 s.", "Its runs, timed or not, include those on the perfect crystal, and any on an element, but not those behind its hull of competing phases."]}}